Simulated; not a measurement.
{"formula": "K4PbO4", "space_group": "P-1", "property": "Seebeck coefficient against doping and temperature", "of": {"carriers": "holes"}, "method": {"name": "Boltzmann equation at a constant relaxation time, on r²SCAN's bands with spin–orbit coupling", "program": "The DFT code and BoltzTraP2 26.3.1", "known_error": "In our only tests with gaps over 1 eV in r²SCAN, on three oxides and TiCoSb, whose gaps reach 2.2 eV, it fell short of all 14 measured coefficients, typically by a third. Our checks add no k-points between the lines that a note describes, so a value can occasionally be off by several times what they show, above all where many bands cross near an edge, as in a supercell."}, "notes": ["Each mass is that of one parabolic band with as many holes and the same conductivity or Seebeck coefficient.", "The values without an axis are for grains of all orientations side by side. In so low a symmetry the axes are the conductivity's principal ones, which are found anew at each doping and temperature.", "While one sign of carrier conducts, the coefficient depends on how the relaxation time changes with energy, and not on its length. The second set of values has scattering in proportion to the density of states, which in doped crystals missed measurements by more, nearly always falling short, and sometimes had the wrong sign.", "Doping only moves the Fermi level in the static crystal's bands, which is crude at 10²¹ per cm³. Phonon drag and polarons are left out, and whether the crystal can be so doped or so heated isn't calculated.", "The remaining notes are on the crystal's structure and ground state.", "The gap in r²SCAN is typically 20 to 30% too narrow, by our tests."], "caution": "Some of these results are doubtful; see the notes after them.", "structure": {"cell": {"a": 6.586, "b": 6.578, "c": 9.886, "alpha": 71.59, "beta": 79.6, "gamma": 67.54}, "sites": [["K", "2i", 0.2282, 0.4565, 0.1109], ["K", "2i", 0.2446, 0.2593, 0.5224], ["K", "2i", 0.2537, 0.9126, 0.3249], ["K", "2i", 0.2728, 0.0136, 0.9379], ["Pb", "2i", 0.2824, 0.6529, 0.7449], ["O", "2i", 0.0256, 0.7978, 0.8825], ["O", "2i", 0.1321, 0.6587, 0.5762], ["O", "2i", 0.4766, 0.8581, 0.6941], ["O", "2i", 0.4779, 0.3312, 0.8609]], "relaxed_in": "r²SCAN", "starting_structure": "a measured one from the Crystallography Open Database"}, "values": {"net_doping_per_cm3": [1e+18, 1e+19, 1e+20, 1e+21], "seebeck_coefficient_microvolt_per_K": {"300 K": [819, 621, 423, 227], "600 K": [886, 688, 489, 292], "900 K": [923, 725, 526, 328]}, "seebeck_coefficient_with_scattering_by_density_of_states_microvolt_per_K": {"300 K": [776, 577, 380, 188], "600 K": [862, 664, 466, 270], "900 K": [907, 714, 516, 318]}, "seebeck_coefficient_by_axis_microvolt_per_K": {"best conducting": {"300 K": [800, 601, 404, 236], "600 K": [885, 687, 488, 290], "900 K": [918, 720, 522, 323]}, "second": {"300 K": [830, 631, 433, 207], "600 K": [873, 675, 476, 280], "900 K": [920, 722, 523, 328]}, "third": {"300 K": [834, 636, 438, 241], "600 K": [903, 705, 507, 308], "900 K": [933, 734, 536, 335]}}, "conductivity_over_relaxation_time_1e18_per_ohm_m_s": {"300 K": [0.001, 0.01, 0.1, 0.92], "600 K": [0.00057, 0.0057, 0.057, 0.55], "900 K": [0.00041, 0.0041, 0.041, 0.4]}, "conductivity_over_relaxation_time_by_axis_1e18_per_ohm_m_s": {"best conducting": {"300 K": [0.0012, 0.012, 0.12, 1.0], "600 K": [0.00066, 0.0066, 0.066, 0.63], "900 K": [0.00047, 0.0047, 0.047, 0.46]}, "second": {"300 K": [0.0011, 0.011, 0.11, 1.0], "600 K": [0.00057, 0.0057, 0.057, 0.54], "900 K": [0.0004, 0.004, 0.039, 0.38]}, "third": {"300 K": [0.00075, 0.0074, 0.074, 0.69], "600 K": [0.00048, 0.0048, 0.048, 0.46], "900 K": [0.00037, 0.0037, 0.037, 0.36]}}, "fermi_level_below_the_valence_band_top_eV": {"300 K": [-0.2, -0.14, -0.08, -0.02], "600 K": [-0.45, -0.33, -0.21, -0.09], "900 K": [-0.72, -0.54, -0.36, -0.18]}, "conductivity_mass_in_electron_masses": {"300 K": [28, 28, 28, 31], "600 K": [49, 49, 50, 52], "900 K": [68, 68, 68, 70]}, "seebeck_mass_in_electron_masses": {"300 K": [12, 12, 12, 12], "600 K": [10, 10, 10, 10], "900 K": [9.3, 9.3, 9.3, 9.2]}, "highest_power_factor_over_relaxation_time_1e10_W_per_m_K2_s": {"300 K": 4.7, "600 K": 4.6, "900 K": 4.3}, "doping_at_that_power_factor_per_cm3": {"300 K": 1e+21, "600 K": 1e+21, "900 K": 1e+21}, "seebeck_coefficient_at_that_power_factor_microvolt_per_K": {"300 K": 227, "600 K": 292, "900 K": 328}, "gap_of_these_bands_eV": 2.25}, "ground_state": {"method": "r²SCAN", "program": "dft", "energy_above_hull_meV_per_atom": 0, "magnetic_order": "none"}, "notes_on_the_results": {"notes": ["The holes are so heavy that they may hop rather than move in bands, which the calculation assumes.", "The bands have a gap of 2.25 eV, against a gap of 2.24 eV without spin–orbit coupling.", "Within 0.3 eV of their top, the valence bands have maxima at the zone-boundary point k = (0.5, 0.5, 0) (one valley), at the zone-boundary point k = (0, 0, 0.5) (one valley, 0.03 eV lower), at Γ (one valley, 0.06 eV lower), at the zone-boundary point k = (0.5, 0.5, 0.5) (one valley, 0.07 eV lower) and further off at other points. Here k is in the reciprocal axes of the conventional cell. Valleys with a barrier of under 15 meV between them count as one. Where two bands cross, the interpolation can make the crossing look like a valley.", "The sums count the calculated bands' states within 1.2 eV of the band edges, with BoltzTraP2's limit on the Fermi function's argument (fd._FD_XMAX) set to 60. For the second set, our script finds the mean squared velocity at each energy in bins of 0.005 meV, on up to eight randomly shifted k-meshes.", "BoltzTraP2 interpolated the bands from 948 k-points that symmetry leaves distinct, and misses further points near the edges by about 1 meV. The crystal's lattice planes lie up to 9.4 Å apart, so each k-point near a band edge was put on a line of 16 across the zone, at right angles to those planes. As a check, the sums were repeated with lines of half as many, and with a Fourier series that is smoother from one line to the next, each time with other random shifts. That changes the given tables of Seebeck coefficients and conductivities by 5% or less, with a coefficient's size taken as at least 86 μV/K and at most 500.", "The highest power factor is sought among the dopings of 10¹⁷ to 10²¹ per cm³ that give the coefficient the carriers' own sign, and leave the Fermi level within 0.5 eV of the gap. At 300, 600 and 900 K it is still rising at one of those limits."]}, "run_times": {"this_property": ["r²SCAN+SOC single point with band energies, 3 runs (18 atoms, 24 k-points): from 23 s (bands at 62 k-points) to 41 s (bands at 94 k-points) on 16 vCPUs, summing to 87 s.", "r²SCAN+SOC single point with band energies, 4 runs (18 atoms, 24 k-points): from 2.6 min to 4.5 min (both of those: bands at 206 k-points) on 16 vCPUs (Intel Xeon), summing to 15 min.", "BoltzTraP2, band interpolation and Boltzmann transport, 3 runs (18 atoms, 18 bands): from 18 s (476 irreducible k-points) to 24 s (948 irreducible k-points) on 4 vCPUs (AMD EPYC), summing to 63 s.", "BoltzTraP2, band interpolation and search for valleys (18 atoms, 18 bands, 131 irreducible k-points): 4 s on 4 vCPUs (AMD EPYC).", "Together these used 4.5 vCPU-hours."]}}